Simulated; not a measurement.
{"formula": "Pa2O2SeS2", "space_group": "R-3m", "property": "Bader charges", "method": {"name": "r²SCAN+rVV10, with Bader's analysis of the density", "program": "our DFT code", "known_error": "In our tests on over 100 crystals, our DFT code's and VASP's mean charges of an element differed by 0.01 e in the median, and by about 0.3 e at most, in perchlorates, where our DFT code's match a calculation with all the electrons."}, "notes": ["A Bader charge is not an oxidation state: in a salt it's usually smaller, and in an alloy it also counts how the atoms share the space.", "Our own script averages the atoms' charges, and gives any maximum of the density on a bond between two like atoms of a non-metal or metalloid to those atoms.", "The values leave out spin–orbit coupling.", "The remaining notes are on the crystal's structure and ground state.", "Few compounds of Pa have been made, so a missing competing phase is likelier than usual.", "With spin–orbit coupling a gap in r²SCAN+rVV10 is usually too narrow, so it needn't be nearer the real one than the gap without."], "caution": "The crystal's structure or ground state is in some doubt; see the notes after the results.", "structure": {"cell": {"a": 3.832, "c": 32.101}, "sites": [["Pa", "6c", 0, 0, 0.4036], ["O", "6c", 0, 0, 0.2695], ["Se", "3a", 0, 0, 0], ["S", "6c", 0, 0, 0.1212]], "relaxed_in": "r²SCAN+rVV10", "starting_structure": "a calculated one from the Alexandria database"}, "values": {"mean_charges_e": {"Pa": 2.59, "O": -1.2, "Se": -0.99, "S": -0.9}, "mean_basin_volumes_Å3": {"Pa": 16.9, "O": 10.4, "Se": 26.1, "S": 27.7}}, "ground_state": {"method": "r²SCAN+rVV10", "program": "our DFT code", "energy_above_hull_meV_per_atom": 18, "magnetic_order": "none"}, "notes_on_the_results": {"notes": ["The remaining notes are on the crystal's structure and ground state.", "At its size, the gap in r²SCAN+rVV10 is typically 20 to 40% too narrow, by our tests, and can be under half the real one."]}, "run_times": {"this_property": ["Our DFT code, r²SCAN+rVV10 single point with Bader charges (7 atoms, 432 k-points): 30 s on 4 vCPUs (Intel Xeon)."]}}